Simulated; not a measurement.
{"film": "amorphous In–Ga oxide (In:Ga = 1:2)", "defect": "one H in an oxygen vacancy", "series": "Single H atoms in oxygen vacancies in amorphous In–Ga oxide (In:Ga = 1:2), from site to site", "method": "Plane-wave PAW DFT in our DFT code, at the one k-point (¼, ¼, ¼) and at the film's own fixed lattice. r²SCAN found the structures, with the middle of a smooth cutoff at 330 eV in the searches and then at 540 eV. HSE06, DD-PBE0 and HISS are single points at those structures, at 510 eV. DD-PBE0 has 1/ε∞ = 0.284 of exact exchange, by the film's calculated ε∞, and HISS is a double range-separated hybrid. An even number of electrons was relaxed without spin, and then tested for a lower magnetic state in r²SCAN, but in the hybrids only at saddles with a narrow gap. \"HSE06, relaxed\" is no single point, but has each structure converged again in HSE06. At each charge DFT relaxed starting structures about the site, and for a full shell that stayed there a learned potential proposed more. The lowest form at the site was taken, which needn't be the lowest in the cell. Where hops were searched, it then settled, step by step, into any lower minimum that it reaches with its electrons kept, either over less than 0.2 eV or, if that minimum is no hop away, by a way no higher than its lowest hop. Values are for the settled form unless they say otherwise. Only forms with the H on metal were searched, and a hydroxyl beside trapped electrons may lie lower. Further electrons count as the defect's if a metal within 4.2 Å of the H has a good share of them, so their trap may be a new bond beside it. Some starts at −1 moved metals or an O by 1 to 3 Å to make room for one, and how fast such a form arises is unknown. The learned potential followed up only the first round of those starts, and only where that gave a new or lower form. A formation energy has the Fermi level at the conduction edge, counts O from ½O₂ and H from ½H₂ at rest, and has Kumagai and Oba's correction for a charge's images. A level (q/q′) is the Fermi level at which those charges tie. Levels are counted from the same method's conduction edge in the perfect cell, with its atoms at rest, so a negative one is in the gap and a positive one in the band. That edge is at Γ, from a 2×2×2 mesh. Electrons that spread over more than a quarter of the atoms are the band's, and give no value. Atoms' shares and charges, lengths and harmonic wavenumbers are r²SCAN's. A free energy adds the ideal gas and three modes for each atom that comes or goes, and no other change in the film's vibrations or edges. To see whether the glass itself had relaxed, each full shell's form was undone, with any missing O put back in the best of up to 25 holes. A form one hop away wasn't, and may include such a gain. It's the end of one of the lowest few hops, and others may end lower. In, Ga and Zn count as bonded to O within 2.65, 2.35 and 2.5 Å, and to H within 2.45, 2.2 and 2.25. A bond to O is broken or made if it passes that by 0.15 Å on both sides. Coordinates are in Å from the O, the vacant site, the H or the middle of two H.", "film's_making": "The film is modelled by 8 cubic, periodic and stoichiometric cells of 180 atoms, with no surface and no hydrogen of their own. A learned potential cooled each from a melt, at 10 K/ps from 1,900 to 700 K, at no pressure. r²SCAN relaxed the cells to zero pressure, though a cube keeps a shear stress of about 1 GPa, and aged them: it put a vacancy (neutral, and +2) or a proton at each O, or a hydride beside each metal atom, relaxed, undid that and relaxed again, and kept any form that was over 0.04 eV lower with no O–O or metal–metal bond. A wider search can still find lower ones. A sputtered or ALD film isn't made so, and its structure may differ.", "known_errors": "At 34 sites r²SCAN's search was repeated with twice the effort and another seed. Of their 60 forms, 49 kept their energy within 0.05 eV. Seven came out lower, by up to 0.4 eV (about 30% of r²SCAN's gap), and four higher, by up to 0.75. Forms in five compositions were relaxed again in cells eight times as large, in r²SCAN at the lower cutoff and with no new search. Some bare vacancies then gave their electrons to the band, and fell by 0.4 to 1.5 eV (30% of r²SCAN's gap or more), so the small cell can hold forms that a film wouldn't. They were all three neutral ones whose filled level lay within 0.3 eV of the conduction edge, three of 13 from there to 0.7, and seven of nine at +1 within 0.6, but none of 13 deeper forms. With electrons kept at the defect, 39 levels moved by 0.05 eV (root mean square; 4% of that gap), and 81 formation energies by 0.06, but 20 others, in which more than five atoms move over 0.5 Å, by 0.18 (15%). At the same structures, 16 r²SCAN levels differed in VASP by 0.04 eV, and 40 formation energies by 0.07 (root mean squares; 3 and 5% of the gap). From each method's conduction edge, 29 levels lay on average 0.57 eV higher in r²SCAN than in the RPA with G₀W₀'s edge, and 0.40 higher in HSE06 (19 and 14% of G₀W₀'s gap). DD-PBE0's and HISS's differed from the RPA's by 2 and 5% of it (root mean squares), though their gaps are 17% wider. Those tests were made before starts that rearrange the film were added at −1. With about twice the starts, that form's energy then stayed within 0.05 eV at 11 of 16 sites, fell at two, by up to 0.7 eV (about half of r²SCAN's gap), and rose at three, by up to 0.5. In cells eight times as large, 20 forms with two electrons trapped beside one H were relaxed again too. Five of the nine whose filled level lay over r²SCAN's conduction edge or within 0.3 eV of it gave them to the band, but none of 11 deeper ones. With their electrons kept, their levels moved by 0.05 eV (root mean square; 3% of r²SCAN's gap). ", "lab_check": "We found no measured thermodynamic level or formation energy of this defect in an amorphous film, so those and their trends with composition are unchecked. In crystalline ZnO, r²SCAN makes H on an O site a shallow donor, as is observed. Five of hydrogen's harmonic wavenumbers in crystalline ZnO and In₂O₃ were 5.3% from measured ones in r²SCAN (root mean square, with the stretches' anharmonicity taken out), which just misses our bar of 5%. This defect's two were 8% low and 5% high. HSE06's gap of amorphous InGaZnO₄ is 21% under measured ones, and DD-PBE0's and HISS's are 8 to 9% over.", "cell": {"atoms": "In24 Ga48 O108", "side_Å": 13.02, "film's_density_g/cm³": 5.82}, "site": "cell 1, site 165 (InGa2), an O that was chosen at random, apart from its cell's others", "that_O_in_the_perfect_film": {"its_metals_(and_how_many_O_each_has)": "Ga at 1.84 Å (4 O), Ga at 1.88 Å (5 O), In at 2.17 Å (6 O)", "Bader_charge_e": -1.3, "electron's_potential_energy_over_the_mean_at_O_eV": 0.01, "atoms_within_3.5_Å_xyz": "O 0.00 0.00 0.00; Ga -1.14 -0.90 1.12; Ga 0.11 1.85 0.31; In -0.16 -0.02 -2.17; O 0.77 1.58 2.05; O 0.10 2.06 -1.75; O -2.41 -1.54 -0.09; O -2.00 0.45 2.10; O -1.72 2.52 0.08; O -0.29 -2.17 -2.23; O 2.10 -0.31 -2.33; O 3.19 -0.15 0.17; In 2.39 0.25 2.14; O 1.85 -2.64 0.15; O 1.27 -1.39 2.68; Ga 2.84 -1.61 -1.16"}, "cell's_gap_eV": {"r²SCAN": 1.71, "HSE06": 2.76, "DD-PBE0": 3.79, "HISS": 3.72, "HSE06, relaxed": 2.85}, "calculated_static_permittivity_in_the_correction": 12.8, "charges": [{"charge": "+1", "starting_structures": "28", "hydrogen_is": "H on metal", "hydrogen": [{"nearest_O_Å": 2.356, "its_metals": "Ga at 1.65 Å (4 O), In at 1.87 Å (5 O)", "Bader_charge_e": -0.46}], "from_the_chosen_site_Å": 0.85, "film's_change": {"furthest_move": "O by 1.31 Å", "move_over_0.5_Å": "11 O, 5 Ga and 1 In", "bonds_broken": "3 In–O and 12 Ga–O", "bonds_made": "7 Ga–O"}, "atoms_within_3.5_Å_xyz": "H 0.00 0.00 0.00; Ga -0.57 -0.29 1.52; In 0.21 0.41 -1.81; O 0.89 0.96 1.96; O -2.06 -1.16 0.48; Ga 0.60 2.36 0.83; O 0.87 2.25 -1.00; O -0.03 -1.92 -1.82; O -1.80 0.97 -2.04; O 1.95 -2.15 0.57; O 2.45 -0.06 -1.87; Ga -1.69 -2.44 -0.95; O -0.31 -1.80 2.55; O -1.29 2.84 0.69; O -1.76 0.67 2.60; In -3.33 0.17 -0.75; Ga 1.05 -3.20 -0.73", "H's_wavenumbers_cm⁻¹": [1860, 908, 501], "formation_energy_eV": {"r²SCAN": 3.24, "HSE06": 3.13, "DD-PBE0": 3.53, "HISS": 3.44, "HSE06, relaxed": 3.15}, "of_which_the_images'_correction_in_r²SCAN_eV": 0.13, "to_add_for_a_free_energy_eV": {"note": "Those two gases can't be in equilibrium together. In H₂, water sets a far lower potential for O, which wasn't calculated."}}, {"charge": "0", "starting_structures": "9, of which 6 gave electrons to the conduction band", "hydrogen_is": "H on metal", "hydrogen": [{"nearest_O_Å": 2.581, "its_metals": "Ga at 1.58 Å (3 O), Ga at 2.13 Å (3 O)", "Bader_charge_e": -0.4}], "trapped_electrons": {"of_the_highest_filled_level": "Ga with 3 O has 26% (and gains 0.54 e), In with 5 O has 9% (and gains 0.20 e)", "closest_of_those_metals": "Ga–In at 3.17 Å, against 3.12 in the perfect film"}, "from_the_chosen_site_Å": 0.47, "film's_change": {"furthest_move": "O by 1.38 Å", "move_over_0.5_Å": "1 O and 1 In", "bonds_broken": "1 In–O and 3 Ga–O", "bonds_made": "3 In–O"}, "trapped_electrons'_Kohn–Sham_level_eV": {"r²SCAN": -0.6, "HSE06": -1.19, "DD-PBE0": -2.12, "HISS": -1.83, "HSE06, relaxed": -1.19}, "formation_energy_eV": {"r²SCAN": 5.48, "HSE06": 5.36, "DD-PBE0": 5.4, "HISS": 5.58, "HSE06, relaxed": 5.34}}, {"charge": "−1", "starting_structures": "61, of which 35 gave electrons to the conduction band, 3 trapped their charge elsewhere in the film and 2 went to another place or bonding", "hydrogen_is": "H on metal", "hydrogen": [{"nearest_O_Å": 2.558, "its_metals": "Ga at 1.51 Å (3 O)", "Bader_charge_e": -0.37}], "trapped_electrons": {"of_the_highest_filled_level": "Ga with 3 O has 24% (and gains 0.85 e), In with 5 O has 12% (and gains 0.40 e)", "closest_of_those_metals": "Ga–In at 2.74 Å, against 3.12 in the perfect film"}, "from_the_chosen_site_Å": 0.96, "film's_change": {"furthest_move": "O by 1.48 Å", "move_over_0.5_Å": "1 O and 1 In", "bonds_broken": "1 In–O and 3 Ga–O", "bonds_made": "2 In–O"}, "atoms_within_3.5_Å_xyz": "H 0.00 0.00 0.00; Ga -1.31 -0.27 0.71; Ga -0.04 2.49 -0.36; O 1.08 -0.71 2.21; O 1.70 -1.90 -0.37; O 0.55 2.25 1.40; O -2.62 -0.80 -0.57; In 2.19 0.94 1.64; O -0.46 -1.15 -2.63; In -0.33 1.12 -2.71; O 2.85 0.64 -0.39; O -2.26 1.13 1.54; O -1.60 -1.53 2.01; Ga 0.50 -2.75 -1.60; Ga 2.61 -0.82 -1.73; Ga 1.79 -2.33 1.47", "H's_wavenumbers_cm⁻¹": [2101, 722, 600], "trapped_electrons'_Kohn–Sham_level_eV": {"r²SCAN": -0.74, "HSE06": -1.39, "DD-PBE0": -2.33, "HISS": -2.02}, "formation_energy_eV": {"r²SCAN": 5.2, "HSE06": 4.82, "DD-PBE0": 4.42, "HISS": 4.67}, "of_which_the_images'_correction_in_r²SCAN_eV": 0.07, "to_add_for_a_free_energy_eV": {"for its H, against 0.05 bar of H₂": {"100 °C": 0.33}, "note": "Those two gases can't be in equilibrium together. In H₂, water sets a far lower potential for O, which wasn't calculated."}}], "level_(+1/−1)_from_the_conduction_edge_eV": {"r²SCAN": 0.98, "HSE06": 0.84, "DD-PBE0": 0.45, "HISS": 0.62}, "stable_charge_at_the_conduction_edge,_before_any_hop": {"r²SCAN": "+1", "HSE06": "+1", "DD-PBE0": "+1", "HISS": "+1"}, "those_methods_agree_on_it": true, "formation_energy_of_this_site's_vacancy_with_no_H,_before_any_settling_elsewhere,_by_charge_eV": {"+2": {"r²SCAN": 2.77, "HSE06": 2.89, "DD-PBE0": 3.79, "HISS": 3.82, "HSE06, relaxed": 2.92}, "0": {"r²SCAN": 4.38, "HSE06": 4.24, "DD-PBE0": 4.33, "HISS": 4.72, "HSE06, relaxed": 4.24}}, "energy_of_filling_it_from_H₂,_for_each_H,_with_electrons_at_the_conduction_edge_eV": {"from charge 0 to +1": {"r²SCAN": -1.14, "HSE06": -1.11, "DD-PBE0": -0.8, "HISS": -1.28, "HSE06, relaxed": -1.08}, "from charge +2 to +1": {"r²SCAN": 0.47, "HSE06": 0.24, "DD-PBE0": -0.26, "HISS": -0.38, "HSE06, relaxed": 0.23}}, "notes": ["At charge +1, the film doesn't go back once the defect is undone, but in r²SCAN stays 0.27 eV over where it began.", "At charge −1, relaxing in HSE06 led to another structure, with a move of 0.8 Å, so that has no value.", "At charge −1, a start whose charge was trapped further off, and so doesn't count as this defect's, lay 0.5 eV lower in the search.", "At charge −1, a start in which the vacancy or its H went to another place or bonding lay 0.7 eV lower in the search."], "note_on_the_runs": "A run of rough relaxations has up to four, with the time of all and the steps of the longest.", "run_times": ["rough r²SCAN relaxations of a search, in our DFT code, 53 runs (180 atoms): 116 to 1,843 s each on 4 vCPUs (AMD EPYC, AMD EPYC 9755, Intel Xeon).", "relaxations with a learned potential, and not DFT, 2 runs (180 atoms): 4 to 7 s each on one shared H100.", "r²SCAN relaxation and single point, in our DFT code, 4 runs (180 atoms): 215 to 965 s each on 8 vCPUs (AMD EPYC, AMD EPYC 9755, Intel Xeon).", "single points in HSE06, DD-PBE0, HISS, with the search for lower states, in our DFT code, 2 runs (180 atoms): 39 to 46 s each on one H100.", "HSE06 relaxation and single point, in our DFT code, 2 runs (180 atoms): 24 to 27 s each on one H100.", "r²SCAN force constants by finite differences, in our DFT code, 3 runs (180 atoms): 208 to 572 s each on 8 vCPUs (AMD EPYC, AMD EPYC 9755, Intel Xeon).", "single points in HSE06, DD-PBE0, HISS, with the search for lower states, in our DFT code (180 atoms): 11,517 s on 16 vCPUs (Intel Xeon).", "HSE06 relaxation and single point, in our DFT code (180 atoms): 2,669 s on 16 vCPUs (AMD EPYC).", "the molecule O₂ in each method, in our DFT code (2 atoms): 44 s on one H200.", "the molecule H₂ in each method, in our DFT code (2 atoms): 43 s on one H200.", "rough r²SCAN relaxations of a search, in our DFT code (180 atoms): 9 s on one H200.", "r²SCAN relaxation and single point, in our DFT code (180 atoms): 16 s on one H200.", "single points in HSE06, DD-PBE0, HISS, with the search for lower states, in our DFT code (180 atoms): 53 s on one H200.", "HSE06 relaxation and single point, in our DFT code (180 atoms): 28 s on one H200.", "single points in r²SCAN, HSE06, DD-PBE0, HISS, with the search for lower states, in our DFT code (180 atoms): 131 s on one H200.", "single points in HSE06, with the search for lower states, in our DFT code (180 atoms): 37 s on one H200."]}